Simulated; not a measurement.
{"formula": "Zr2V3Ru", "space_group": "R-3m", "property": "plasma frequency and Fermi velocity", "method": {"name": "r²SCAN", "program": "The DFT code and BoltzTraP2 26.3.1", "known_error": "In our tests on 28 metals, its plasma frequencies missed the measured ones by 13% in the median and were mostly too high, most of all in the magnets Fe and FeSn, at 1.7 and 2.6 times the measured."}, "notes": ["BoltzTraP2 interpolated the bands from 1550 irreducible k-points. The sums over the Fermi surface are at 300 K, without spin–orbit coupling. The plasma frequency is Drude's, unscreened. All electrons are taken to have one mean free path λ, which isn't calculated. Correlations that make electrons heavier are left out.", "These are the figures of the magnetic order that is given, and can change much with that order."], "caution": "The crystal's structure or ground state is in some doubt; see the notes after the results.", "values": {"plasma_frequency_eV": 3.29, "rms_fermi_velocity_1e5_m_per_s": 2.74, "resistivity_times_mean_free_path_1e-16_ohm_m2": 13.9, "lowest_plasma_frequency_eV": 3.04, "highest_plasma_frequency_eV": 3.75, "resistivity_times_mean_free_path_along_best_axis_1e-16_ohm_m2": 10.9, "resistivity_times_mean_free_path_along_worst_axis_1e-16_ohm_m2": 16.0, "spin_polarisation_of_current_percent": 3}, "structure": {"cell": {"a": 5.255, "c": 12.409}, "sites": [["Zr", "6c", 0, 0, 0.3746], ["V", "9d", 0.5, 0, 0.5], ["Ru", "3a", 0, 0, 0]], "relaxed_in": "r²SCAN", "starting_structure": "a calculated one from the Alexandria database"}, "ground_state": {"method": "r²SCAN", "program": "dft", "energy_above_hull_meV_per_atom": 0, "magnetic_order": "ferrimagnetic", "kind_of_order_is_decided_in_this_method": false}, "notes_on_the_results": {"notes": ["The plasma frequency is 3.04 eV in the ab plane and 3.75 along c, with a root mean square of 3.29.", "The resistivity times λ is 16.0 × 10⁻¹⁶ Ω m² in the ab plane and 10.9 along c, with a harmonic mean of 13.9.", "The mean plasma frequency is 2.36 eV for the majority spin and 2.30 eV for the minority spin, which add in squares. In these sums the two spins have 0.40 and 0.51 states per eV and atom, with root-mean-square velocities of 2.96 and 2.55 × 10⁵ m/s. With one relaxation time, the current's spin polarisation is 3%, in favour of the majority spin.", "The remaining notes are on the crystal's structure and ground state.", "The magnetic order is undecided, since the lowest states are too close to rank with confidence. DFT often gives a metal weak moments that the real one lacks, so this one's may not be real."]}, "run_times": {"this_property": ["r²SCAN single point with band energies, 6 runs (6 atoms, 1,024 k-points, spin-polarised): from 16 s (bands at 320 k-points) to 52 s (bands at 775 k-points) on 16 vCPUs, summing to 3.1 min.", "BoltzTraP2, band interpolation and Boltzmann transport, 3 runs (6 atoms, 14 bands): from 7 s (205 irreducible k-points) to 15 s (1,550 irreducible k-points) on 4 vCPUs (AMD EPYC), summing to 30 s.", "Together these used 51 vCPU-minutes."]}}